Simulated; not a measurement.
{"formula": "Fe3Al2Si4", "space_group": "Cmcm", "property": "relaxed structure and ground state", "method": {"name": "B3LYP", "program": "dft", "in_general": "The crystal is relaxed with density functional theory in a plane-wave PAW code, using B3LYP, a hybrid functional that was fitted to molecules, with a fifth of exact exchange, with spin. DFT starts from a learned potential's guess (PET-MAD or PET-OMat) where that lies near the starting structure, and from the starting structure too where the guess goes far. A few collinear magnetic orders are tried wherever a moment survives, and the relaxation keeps the starting symmetry unless such an order lowers it. All this is at 0 K, for perfectly ordered crystals, without zero-point energy, spin–orbit coupling, a Hubbard U or long-range dispersion forces. Here r²SCAN relaxes each crystal first and searches its magnetic orders. B3LYP then relaxes it again on a coarser k-mesh, and its energy is corrected to the usual mesh by the change that r²SCAN shows between the two. In HSE06, where we tested it, that leaves an error of about 2 meV per atom in an insulator, and up to 20 in a metal. Where both functionals give a crystal no moments and a gap of over 0.15 eV, and r²SCAN shows that the coarser mesh displaces its structure, that is corrected in the same way."}, "notes": ["B3LYP began from r²SCAN's result, and ran on a coarser k-mesh. Its energy is corrected to the usual mesh by the change that r²SCAN shows between the two, which in a metal leaves it uncertain by 5 to 20 meV per atom."], "structure": {"cell": {"a": 3.619, "b": 12.221, "c": 10.098}, "sites": [["Fe", "4c", 0, 0.1459, 0.25], ["Fe", "8f", 0, 0.3499, 0.1248], ["Al", "8f", 0, 0.4438, 0.6086], ["Si", "4c", 0, 0.759, 0.25], ["Si", "4c", 0, 0.9536, 0.25], ["Si", "8f", 0, 0.1812, 0.0151]], "relaxed_in": "B3LYP", "starting_structure": "a measured one from the Crystallography Open Database", "before_relaxation": {"space_group": "Cmcm", "cell": {"a": 3.669, "b": 12.385, "c": 10.147}, "sites": [["Fe", "4c", 0, 0.1472, 0.25], ["Fe", "8f", 0, 0.351, 0.1254], ["Al", "8f", 0, 0.4425, 0.6086], ["Si", "4c", 0, 0.7604, 0.25], ["Si", "4c", 0, 0.9552, 0.25], ["Si", "8f", 0, 0.1809, 0.015]]}}, "values": {"volume_Å3_per_atom": 12.41, "density_g_per_cm3": 4.97, "formation_energy_eV_per_atom": 0.044, "band_gap_eV": 0.0, "magnetic_order": "ferrimagnetic", "net_spin_moment_μB_per_formula_unit": 0.04, "largest_atomic_spin_moment_μB": 0.15}, "measured": ["Measured at 293 K: a = 3.669 Å, b = 12.385 Å and c = 10.147 Å (Yanson et al., Acta Crystallographica C, 1996; COD 2005762). The relaxed volume is 3.1% smaller. In the measured cell, the relaxed fractional coordinates put every atom within 0.02 Å of its measured place."], "notes_on_the_results": {"notes": ["Relaxed Fe₃Al₂Si₄: space group Cmcm, 18 atoms in the primitive cell, 12.41 Å³ per atom, 4.97 g/cm³", "Neighbours: Fe1 has 5 Si (2 at 2.28, 1 at 2.35 and 2 at 2.41 Å), 4 Al at 2.55 Å and 2 Fe at 2.80 Å. Fe2 has 7 Si at 2.33 to 2.55 Å, 2 Al at 2.53 and 2.62 Å and 2 Fe at 2.53 and 2.80 Å. Al has 4 Fe (1 at 2.53, 2 at 2.55 and 1 at 2.62 Å), 5 Si (2 at 2.55, 2 at 2.62 and 1 at 2.86 Å) and 2 Al at 2.59 and 2.86 Å. Si1 has 6 Fe (2 at 2.28 and 4 at 2.47 Å), 3 Si (1 at 2.38 and 2 at 2.77 Å) and 2 Al at 2.86 Å. Si2 has 5 Fe (1 at 2.35 and 4 at 2.55 Å), 1 Si at 2.38 Å and 4 Al at 2.62 Å. Si3 has 4 Fe (2 at 2.33, 1 at 2.34 and 1 at 2.41 Å), 3 Si (2 at 2.49 and 1 at 2.77 Å) and 2 Al at 2.55 Å.", "Formation energy: 0.044 eV per atom, from ferromagnetic bcc Fe (space group Im-3m), fcc Al (space group Fm-3m) and Si (space group Fd-3m).", "Magnetism: ferrimagnetic, with a net moment of 0.04 μB per formula unit (μ₀M = 0.004 T). The moments within atomic spheres, whose radii are about 0.4 of each atom's shortest bond and so grow with it, are Fe1 0.15, Fe2 −0.06 μB. They are largely cancelled by an opposed spin that is spread over the other atoms and between them. r²SCAN gives smaller moments or none. These came from a start with parallel high spins in B3LYP. Opposed spins of that size weren't tried, so they may lie lower.", "r²SCAN had relaxed the crystal to 12.18 Å³ per atom.", "Band gap (B3LYP): none, so it is a metal."]}, "run_times": {"this_calculation": ["r²SCAN single point, 6 runs (18 atoms): from 8 s (81 k-points) to 28 s (81 k-points, spin-polarised) on 4 vCPUs, summing to 1.7 min.", "r²SCAN single point, 17 runs: from 9 s to 53 s (both of those: 18 atoms, 180 k-points, spin-polarised, light settings) on 16 vCPUs, summing to 5.3 min.", "r²SCAN relaxation, 5 runs (18 atoms, 180 k-points): from 15 s (7 steps) to 54 s (spin-polarised, 8 steps) on 16 vCPUs (AMD EPYC), summing to 2.9 min.", "r²SCAN single point, 3 runs (18 atoms, 144 k-points, spin-polarised, light settings): 34 s to 2.1 min each on 16 vCPUs (AMD EPYC), summing to 4.3 min.", "B3LYP single point, 3 runs (18 atoms, 81 k-points): from 2.4 min to 14 min (spin-polarised) on 16 vCPUs, summing to 26 min.", "B3LYP relaxation, 2 runs (18 atoms, 81 k-points, 5 steps): 10 min and 25 min (spin-polarised) on 16 vCPUs.", "Together these used 20 vCPU-hours."]}}